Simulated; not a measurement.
{"title": "W dissolved in AuAl₂", "series": ["Guests in AuAl₂, on the Al site", "Guests in AuAl₂, on the Au site", "W in intermetallic compounds, on a host atom's site"], "method": "Plane-wave PAW DFT in our DFT code, in a neutral periodic cell of the ideal crystal, of fixed size, at 0 K, with no zero-point energy or spin–orbit coupling. The learned potential PET-MAD-S 1.6 proposed starting structures, and gives none of the values. r²SCAN relaxed them with quicker settings: a 2×2×2 k-mesh, a smearing of 0.2 eV, coarser grids, larger cores for a host's late metals, and plane waves that fade out around 390 eV. r²SCAN's energies are single points at those structures, on a 6×6×6 mesh (interpolated from a coarser one) with that cutoff at 450 eV and a search for lower electronic and magnetic states, and are extrapolated from a smearing of 0.1 eV to none. PBEsol, RPBE and optB86b-vdW gave single points on the coarse mesh, with spin only where r²SCAN has moments and with those structures stretched to each one's own lattice, and take r²SCAN's correction for the mesh.", "definitions": "A solution energy is that of putting one guest atom in the crystal, and is positive where that costs energy. The guest comes from body-centred cubic W. A removed host atom goes to a reservoir at either of two limits. Each is where the host meets that pure element (face-centred cubic Au; face-centred cubic Al) or, if that comes first, where the other element's vacancies cost nothing. Each method has its own limits, which are named as in r²SCAN. These are outer bounds, which ignore antisites, the host's other compounds and any that the guest would form. A relaxation volume is by how much the defect would swell a free crystal, from the cell's pressure. The strain energy is roughly what that swelling would take off the solution energy, and hasn't been taken off. A route's highest saddle includes the making of any vacancy, and so is its activation energy in equilibrium, along its easiest direction. Routes and sites that aren't listed aren't compared, and may be lower.", "known_errors": "These solution energies haven't been checked against measurements. In compounds, activation energies were on average 51% off the measured ones, and 9 of 10 were too high. That misses our mark for the values. In tests, a final mesh 1.6 times as dense moved 9 solution energies by 0.03 eV on average (0.9% of their size, and 0.06 eV at most). Cells of twice the size moved 15 solution energies by 0.05 eV on average (1.4% of their size, and 0.19 eV at most). VASP in our DFT code's place moved 9 solution energies by 0.01 eV on average (0.3% of their size, and 0.03 eV at most).", "doubts": ["Some of these results are doubtful; see the notes after them."], "host": {"name": "AuAl₂", "structure": "fluorite", "space_group": "Fm-3m (225)", "r²SCAN lattice constants, Å": [6.012, 6.012, 6.012], "r²SCAN bulk modulus, GPa": 118, "supercell": "96 sites, at least 12.02 Å from their images", "formation energy, eV per atom": {"r²SCAN": -0.48, "PBEsol": -0.45, "RPBE": -0.42, "optB86b-vdW": -0.44}, "r²SCAN mean Bader charges, e": {"Au": -3.81, "Al": 1.9}, "r²SCAN chemical potentials, in eV from the pure elements'": {"Au-rich": {"Au": 0.0, "Al": -0.73}, "Al-rich": {"Au": -1.45, "Al": 0.0}}}, "sites": {"on the Au site": {"solution energy, eV": {"against pure Au": {"r²SCAN": 3.8, "PBEsol": 3.69, "RPBE": 3.21, "optB86b-vdW": 3.37}, "Au-rich": {"r²SCAN": 3.8, "PBEsol": 3.69, "RPBE": 3.21, "optB86b-vdW": 3.37}, "Al-rich": {"r²SCAN": 2.35, "PBEsol": 2.34, "RPBE": 1.96, "optB86b-vdW": 2.05}}, "agreement": "r²SCAN, PBEsol, RPBE and optB86b-vdW put its value against pure Au from 3.21 to 3.80 eV, a spread of 16% of r²SCAN's value.", "in r²SCAN": {"guest's nearest atoms' distances, Å": {"Al": [2.59, 2.59, 2.59, 2.59, 2.59, 2.59, 2.59, 2.59]}, "guest's Bader charge, e": -4.34, "guest's Bader volume, Å³": 43.2, "guest's moment, μB": 0.0, "relaxation volume, Å³": 6.4, "those distances in the perfect crystal, Å": {"Al": [2.6, 2.6, 2.6, 2.6, 2.6, 2.6, 2.6, 2.6]}, "guest's distance from the site, Å": 0.01, "largest move of a host atom, Å": 0.04, "strain energy of the fixed cell, eV": 0.01, "atoms around the guest (x y z from it, Å)": "Al 1.49 1.50 -1.49; Al 1.49 1.49 1.50; Al -1.50 1.49 -1.49; Al -1.50 -1.49 -1.48; Al 1.49 -1.50 -1.49; Al -1.50 1.49 1.50; Al 1.48 -1.50 1.50; Al -1.50 -1.49 1.50"}}, "on the Al site": {"solution energy, eV": {"against pure Al": {"r²SCAN": 3.3, "PBEsol": 3.29, "RPBE": 3.24, "optB86b-vdW": 3.32}, "Au-rich": {"r²SCAN": 2.58, "PBEsol": 2.61, "RPBE": 2.61, "optB86b-vdW": 2.66}, "Al-rich": {"r²SCAN": 3.3, "PBEsol": 3.29, "RPBE": 3.24, "optB86b-vdW": 3.32}}, "agreement": "r²SCAN, PBEsol, RPBE and optB86b-vdW put its value against pure Al from 3.24 to 3.32 eV, a spread of 2% of r²SCAN's value.", "in r²SCAN": {"guest's nearest atoms' distances, Å": {"Au": [2.61, 2.61, 2.61, 2.61], "Al": [3.0, 3.0, 3.0, 3.0, 3.0, 3.0]}, "guest's Bader charge, e": 0.75, "guest's Bader volume, Å³": 18.8, "guest's moment, μB": 0.0, "relaxation volume, Å³": 1.7, "those distances in the perfect crystal, Å": {"Au": [2.6, 2.6, 2.6, 2.6], "Al": [3.01, 3.01, 3.01, 3.01, 3.01, 3.01]}, "guest's distance from the site, Å": 0.0, "largest move of a host atom, Å": 0.03, "strain energy of the fixed cell, eV": 0.0, "atoms around the guest (x y z from it, Å)": "Au 1.51 1.51 1.51; Au -1.51 -1.51 1.51; Au 1.51 -1.51 -1.51; Au -1.51 1.51 -1.51; Al 0.00 -3.00 0.00; Al 0.00 0.00 3.00; Al 3.00 0.00 0.00; Al -3.00 0.00 0.00; Al 0.00 0.00 -3.00; Al 0.00 3.00 0.00"}}}, "compared": {"Au-rich": {"lowest of these sites": {"r²SCAN": "Al site", "PBEsol": "Al site", "RPBE": "Al site", "optB86b-vdW": "Al site"}, "each route's highest saddle over the guest on its lowest site, or in a pair with a vacancy where that lies lower, eV": {"by Al vacancies": {"r²SCAN": 2.59, "PBEsol": 2.56, "RPBE": 2.22, "optB86b-vdW": 2.32}}, "such a pair's depth under the lowest site, with its vacancy paid for and with no clusters, eV": {"on Al sites": {"r²SCAN": -0.3, "PBEsol": -0.36, "RPBE": 0.18, "optB86b-vdW": -0.17}}}, "Al-rich": {"lowest of these sites": {"r²SCAN": "Au site", "PBEsol": "Au site", "RPBE": "Au site", "optB86b-vdW": "Au site"}, "each route's highest saddle over the guest on its lowest site, eV": {"by Al vacancies": {"r²SCAN": 4.27, "PBEsol": 4.19, "RPBE": 3.94, "optB86b-vdW": 4.25}}}}, "notes_on_the_results": {"doubts": ["The route by Al vacancies has doubts, which its own record lists."]}, "run_times": ["r²SCAN relaxation of the perfect supercell, in our DFT code (96 atoms): 43 s on 16 vCPUs (AMD EPYC).", "r²SCAN single points at the full cutoff, on the fine mesh with a search for lower electronic states, and on the coarse mesh, in our DFT code, 3 runs (96 atoms): 25 to 32 s each on one H100.", "single points in PBEsol, RPBE, optB86b-vdW, in our DFT code, 3 runs (96 atoms): 11 to 16 s each on one H100.", "relaxations of a reference crystal or molecule in each functional, in our DFT code, 8 runs (1 to 3 atoms): 5 to 14 s each on 8 vCPUs (AMD EPYC, Intel Xeon).", "a search for single sites' forms with the learned potential PET-MAD-S 1.6, which only proposes structures, 2 runs (96 atoms): 46 to 115 s each on 4 vCPUs (AMD EPYC, Intel Xeon).", "r²SCAN relaxations of one site, in our DFT code, 2 runs (96 atoms): 168 to 195 s each on 8 vCPUs (AMD EPYC, Intel Xeon)."]}